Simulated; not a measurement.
{"formula": "Ti2ZnB2", "space_group": "Cmmm", "property": "surface energy and work function", "of": {"face": "(1 1 0)", "termination": "half a plane of Zn, with B at 0.62 Å beneath it as cut"}, "method": {"name": "r²SCAN on a slab", "program": "dft", "known_error": "In our r²SCAN tests, work functions were 0.2 eV too low on average and up to 0.7 (37 faces of 16 crystals), and five elements' mean surface energies within 21% of measurement; compounds' are untested."}, "notes": ["The surface stress is rough: in our test on one face of a metal, it went from 0.8 to 1.9 N/m with the mesh and the thickness.", "The cut leaves half of one plane on each side, and a face that ends in a whole plane can have very different values.", "The slab is bare and stoichiometric. A learned potential (PET-OMat) chose its cut and starting positions, from which r²SCAN relaxed it. A reconstruction may have been missed, and no other thickness was tried."], "structure": {"cell": {"a": 3.024, "b": 11.325, "c": 3.249}, "sites": [["Ti", "4i", 0, 0.1414, 0], ["Zn", "2c", 0.5, 0, 0.5], ["B", "4j", 0, 0.2877, 0.5]], "relaxed_in": "r²SCAN", "starting_structure": "a calculated one, made by putting other elements into a structure from the Materials Project or the Crystallography Open Database and relaxing it with the learned potential PET-OMat", "slab": {"atoms": 50, "thickness_A": 14.6, "surface_cell": {"a": 3.25, "b": 11.72, "gamma": 90.0}}}, "values": {"surface_energy_J_per_m2": 3.09, "work_function_eV": 4.52, "tensile_surface_stress_averaged_over_directions_N_per_m": 2.4, "outer_atoms_move_out_from_slab_middle_A": {"Zn": -0.03}}, "ground_state": {"method": "r²SCAN", "program": "dft", "energy_above_hull_meV_per_atom": 8, "magnetic_order": "none"}, "notes_on_the_results": {"notes": ["The cut breaks 21.0 Ti–B (2.36 Å), 21.0 Ti–Zn (2.74 Å), 15.8 Ti–Ti (2.89 to 3.02 Å), 5.3 B–B (1.74 Å) and 5.3 Zn–B (2.40 Å) bonds per nm², besides 5.3 Zn–Zn (3.02 Å) contacts, for the two new faces together.", "Another cut of this face gives 3.08 J/m², as the mean of its two sides."]}, "run_times": {"this_property": ["The learned potential PET-OMat, first guess at the structure, which DFT may not use (5 atoms): 12 s on 4 vCPUs (Intel Xeon).", "The learned potential PET-OMat, screening and relaxations of candidate slabs, 3 runs (at most 112 atoms): from 62 s (1 face) to 1.9 min (14 faces) on 16 vCPUs (AMD EPYC), summing to 4.0 min.", "r²SCAN relaxation in a fixed cell, 4 runs (cell with vacuum): from 41 s (15 atoms, 144 k-points, 5 steps) to 65 s (25 atoms, 84 k-points, 5 steps) on 16 vCPUs, summing to 3.8 min.", "r²SCAN single point, 5 runs: from 22 s (25 atoms, 170 k-points, cell with vacuum) to 94 s (25 atoms, 180 k-points, cell with vacuum) on 16 vCPUs, summing to 3.9 min.", "r²SCAN single point, 3 runs (5 atoms): from 40 s (3,600 k-points) to 42 s (3,672 k-points) on 4 vCPUs (Intel Xeon), summing to 2.0 min.", "Together these used 3.3 vCPU-hours.", "These runs were for 4 cuts of its faces together."]}}